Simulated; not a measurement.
{"series": "Ca through openings in monolayer InSe", "what_changes": "the opening", "about": "These values are gathered from the members' own records, and the series may have further members that aren't given here. A pair of members is compared in the methods that have both. The methods disagree on it if two put it in opposite orders, each by more than any stated margin, and it's otherwise too close to tell if one is within that margin. Signs are counted likewise. A percentage is null where the mean size is within the margin. Agreement between methods doesn't show that they're right.", "quantities": [{"quantity": "the barrier for one neutral atom to pass through, from where it lands on the upper face (0 where it falls into the opening; a low one can hide a deep trap, as it leaves out the energy to get away), in eV", "methods_and_checks": ["Plane-wave PAW DFT in our DFT code, on a neutral, free-standing sheet. r²SCAN+rVV10 (in TaS₂ and NbS₂, rev-vdW-DF2) relaxed the minima and paths, which the learned potential PET-MAD-S 1.6 proposed, and the other functionals are single points at its structures. The barriers are unchecked, as we found no measured one for a metal's passage through a known opening. Against related measurements, mostly on supported sheets or bulk crystals, r²SCAN+rVV10 missed two of our marks. Taking a top under the free atom's energy plus 0.3 eV as passable, it gave 4 of 5 reported outcomes (3 of them inferred with DFT's help), but not the only one that was blocked, Au at bilayer silica. For K on graphene it gave a binding 46% (0.46 eV) stronger, and a height just over 7% lower, than those on graphite, against marks of 25% and 7%. It met our marks on 6 bond lengths in graphene's holes (1.2% off on average; 4 are EXAFS fits of N-doped carbon powders) and on adatoms' sites and magnetism (5 of 6 right, but not Co's site). The search can miss a lower path or minimum. A second one, with other random starts and twice the effort, moved 5 of 58 random cases' barriers by over 0.1 eV: one down by 0.4 eV (53%), and four up by 8 to 14%. Another learned potential led DFT to a barrier over 0.1 eV lower in 2 of 27 (by 4 to 5%), and to such a deeper minimum in 1 of 28 (by 7% of its binding). Cells about twice as large moved 10 barriers by 0.05 eV on average (1.5% of their mean, but 45% of the smallest), and their binding energies by up to 7%, though the cases that depend most on the k-mesh weren't among them. In 4 cases VASP, on the same structures, differed by up to 0.02 eV in the barrier (at most 8%) and up to 0.13 eV in the binding energy (29% of that one)."], "members": [{"member": "no defect", "note": "A trap lies on the path, out of which the atom has to climb about 1.9 eV in r²SCAN+rVV10, more than the barrier from above. The finer k-mesh moved r²SCAN+rVV10's binding energy from 2.07 to 1.42 eV, so it probably depends on the cell's size too. On that mesh the guest leaves a band partly filled, which at this coverage costs an energy that a lone atom wouldn't pay. The finer k-mesh moved r²SCAN+rVV10's barrier from 0.97 to 0.65 eV, so it probably depends on the cell's size too. On that mesh the guest leaves a band partly filled, which at this coverage costs an energy that a lone atom wouldn't pay.", "r²SCAN+rVV10": 0.65, "HSE06+rVV10": 0.64, "rev-vdW-DF2": 0.79, "RPBE": 1.03}, {"member": "one Se vacancy in the upper face", "note": "On the way from below the atom meets a trap, out of which it has to climb about 1.8 eV in r²SCAN+rVV10, more than the barrier from that side. In r²SCAN+rVV10 the opening holds the atom 1.9 eV more tightly than the perfect sheet does, so getting away costs more than passing.", "r²SCAN+rVV10": 1.24, "HSE06+rVV10": 1.24, "rev-vdW-DF2": 1.11, "RPBE": 1.35}], "agreement": {"margin": 0.1, "all methods": {"on_each_member's_sign": {"agree": 2, "disagree": 0}, "on_each_pair's_order": {"agree": 1, "disagree": 0}}, "HSE06+rVV10 against r²SCAN+rVV10": {"on_each_member's_sign": {"agree": 2, "disagree": 0}, "on_each_pair's_order": {"agree": 1, "disagree": 0}, "mean_difference": -0.005, "mean_absolute_difference_as_percent_of_the_mean_size": 0.5, "mean_absolute_difference_in_changes_between_members_as_percent_of_their_mean_size": 1.7}, "rev-vdW-DF2 against r²SCAN+rVV10": {"on_each_member's_sign": {"agree": 2, "disagree": 0}, "on_each_pair's_order": {"agree": 1, "disagree": 0}, "mean_difference": 0.005, "mean_absolute_difference_as_percent_of_the_mean_size": 14.3, "mean_absolute_difference_in_changes_between_members_as_percent_of_their_mean_size": 45.8}, "RPBE against r²SCAN+rVV10": {"on_each_member's_sign": {"agree": 2, "disagree": 0}, "on_each_pair's_order": {"agree": 1, "disagree": 0}, "mean_difference": 0.245, "mean_absolute_difference_as_percent_of_the_mean_size": 25.9, "mean_absolute_difference_in_changes_between_members_as_percent_of_their_mean_size": 45.8}}}, {"quantity": "the atom's binding energy in the deepest minimum that was found at the opening with the sheet's atoms in their places, from the free atom (positive where it binds), in eV", "methods_and_checks": ["Plane-wave PAW DFT in our DFT code, on a neutral, free-standing sheet. r²SCAN+rVV10 (in TaS₂ and NbS₂, rev-vdW-DF2) relaxed the minima and paths, which the learned potential PET-MAD-S 1.6 proposed, and the other functionals are single points at its structures. The barriers are unchecked, as we found no measured one for a metal's passage through a known opening. Against related measurements, mostly on supported sheets or bulk crystals, r²SCAN+rVV10 missed two of our marks. Taking a top under the free atom's energy plus 0.3 eV as passable, it gave 4 of 5 reported outcomes (3 of them inferred with DFT's help), but not the only one that was blocked, Au at bilayer silica. For K on graphene it gave a binding 46% (0.46 eV) stronger, and a height just over 7% lower, than those on graphite, against marks of 25% and 7%. It met our marks on 6 bond lengths in graphene's holes (1.2% off on average; 4 are EXAFS fits of N-doped carbon powders) and on adatoms' sites and magnetism (5 of 6 right, but not Co's site). The search can miss a lower path or minimum. A second one, with other random starts and twice the effort, moved 5 of 58 random cases' barriers by over 0.1 eV: one down by 0.4 eV (53%), and four up by 8 to 14%. Another learned potential led DFT to a barrier over 0.1 eV lower in 2 of 27 (by 4 to 5%), and to such a deeper minimum in 1 of 28 (by 7% of its binding). Cells about twice as large moved 10 barriers by 0.05 eV on average (1.5% of their mean, but 45% of the smallest), and their binding energies by up to 7%, though the cases that depend most on the k-mesh weren't among them. In 4 cases VASP, on the same structures, differed by up to 0.02 eV in the barrier (at most 8%) and up to 0.13 eV in the binding energy (29% of that one)."], "members": [{"member": "no defect", "note": "In r²SCAN+rVV10 a minimum with an atom of the sheet out of its place lies 0.96 eV deeper. The finer k-mesh moved r²SCAN+rVV10's binding energy from 2.07 to 1.42 eV, so it probably depends on the cell's size too. On that mesh the guest leaves a band partly filled, which at this coverage costs an energy that a lone atom wouldn't pay. The finer k-mesh moved r²SCAN+rVV10's barrier from 0.97 to 0.65 eV, so it probably depends on the cell's size too. On that mesh the guest leaves a band partly filled, which at this coverage costs an energy that a lone atom wouldn't pay.", "r²SCAN+rVV10": 1.42, "HSE06+rVV10": 1.12, "rev-vdW-DF2": 1.65, "RPBE": 0.95}, {"member": "one Se vacancy in the upper face", "note": "In r²SCAN+rVV10 a minimum with an atom of the sheet out of its place lies 0.3 eV deeper.", "r²SCAN+rVV10": 3.31, "HSE06+rVV10": 2.98, "rev-vdW-DF2": 2.97, "RPBE": 2.44}], "agreement": {"margin": 0.1, "all methods": {"on_each_member's_sign": {"agree": 2, "disagree": 0}, "on_each_pair's_order": {"agree": 1, "disagree": 0}}, "HSE06+rVV10 against r²SCAN+rVV10": {"on_each_member's_sign": {"agree": 2, "disagree": 0}, "on_each_pair's_order": {"agree": 1, "disagree": 0}, "mean_difference": -0.315, "mean_absolute_difference_as_percent_of_the_mean_size": 13.3, "mean_absolute_difference_in_changes_between_members_as_percent_of_their_mean_size": 1.6}, "rev-vdW-DF2 against r²SCAN+rVV10": {"on_each_member's_sign": {"agree": 2, "disagree": 0}, "on_each_pair's_order": {"agree": 1, "disagree": 0}, "mean_difference": -0.055, "mean_absolute_difference_as_percent_of_the_mean_size": 12.1, "mean_absolute_difference_in_changes_between_members_as_percent_of_their_mean_size": 30.2}, "RPBE against r²SCAN+rVV10": {"on_each_member's_sign": {"agree": 2, "disagree": 0}, "on_each_pair's_order": {"agree": 1, "disagree": 0}, "mean_difference": -0.67, "mean_absolute_difference_as_percent_of_the_mean_size": 28.3, "mean_absolute_difference_in_changes_between_members_as_percent_of_their_mean_size": 21.2}}}]}